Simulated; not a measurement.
{"material": "amorphous Zn₄₂Sn₃₇In₂₁ oxide", "family": "amorphous oxide semiconductors", "design": {"base": "Zn", "second": "Sn", "second_percent": 37, "third": "In", "third_percent": 21, "fourth": null, "fourth_percent": 0}, "nominal_atomic_percent": {"In": 8.48, "O": 59.6, "Sn": 14.95, "Zn": 16.97}, "method": "One cell of this glass, which learned potentials quenched from the melt and DFT then relaxed. One cell's values scatter about the glass's. Springs kept the hot anions from pairing. So fast a quench leaves more disorder than a real glass has, and the composition may really crystallise or unmix. VASP then calculated the cells in r²SCAN+rVV10 at one k-point, without spin. A cell counts as relaxed if no force is over 0.15 eV/Å. A learned potential proposes how the ions follow a strain or a field, and directions in which it slides are pinned. That can leave one cell's modulus a fifth too high. The moduli are Voigt's averages, an upper bound. Neighbours are counted within 1.32 times the cation's usual distance to its three nearest anions, and their means are over the cations. The mean bond length averages each kind of bond's median. The formation energy is from the elements' crystals and molecules, whose runs had their own cutoff and k-meshes, with no correction. The electrons' responses are plain r²SCAN's. ε∞ is from our DFT code, by perturbation theory on a 3×3×3 mesh, with the cells as VASP had relaxed them. The ions' part of κ is VASP's, with Born charges from a finite field at one k-point. The spectrum is VASP's, of independent electrons on a 3×3×3 mesh, with the empty bands raised by HSE06's shift. Tauc's line is fitted where α is 30,000 to 200,000 per cm, and no gap is given where it ends well below the cells' lowest transitions. The index is at 633 nm, from our DFT code's ε∞, with that spectrum's dispersion.", "check_against_measurements": {"summary": "Against measurements on dense films and bulk glasses of oxides and oxynitrides, this method's mean error, and its root-mean-square error in a change, were: density 1% low and 5% (45 cases); Young's modulus 18% low and 21% (29 cases); index 1% high and 3% (34 cases); dielectric constant κ 3% low and 37% (76 cases); Tauc gap 13% low and 23% (31 cases, and 1 with no value). Over amorphous materials of all sorts, they were 1% high and 2% for 50 bond lengths, and 1% high and 13% for 53 coordination numbers. No formation energy or thermal conductivity was compared. Those cases had ε∞ from VASP's finite field at one k-point, so the index and κ with our DFT code's ε∞ haven't been compared with measurements.", "properties": {"density": {"bar": "met", "least_change_taken_as_resolved": "12%"}, "Young's modulus": {"bar": "missed, with an error in a change of 21% (23% among films), against a bar of 11% and 64% for predicting no change", "least_change_taken_as_resolved": "26%"}, "refractive index": {"bar": "missed, with an error in a change of 4.1% among films, against a bar of 3.5% and 19% for predicting no change", "least_change_taken_as_resolved": "7%"}, "dielectric constant κ": {"bar": "missed, with an error in a change of 37% (45% among films), against a bar of 15% and 90% for predicting no change", "least_change_taken_as_resolved": "57%"}, "mean bond length": {"bar": "missed, with an error in a change of 2.7% among films, against a bar of 2% and 22% for predicting no change", "least_change_taken_as_resolved": "4%"}, "mean coordination number": {"bar": "missed, with an error in a change of 13% (15% among films), against a bar of 10% and 69% for predicting no change", "least_change_taken_as_resolved": "17%"}}}, "atoms_in_the_cell": {"In": 8, "O": 59, "Sn": 15, "Zn": 17}, "density_g_per_cm3": 6.228, "youngs_modulus_gpa": 108.822, "mean_coordination": 5.075, "mean_bond_length_angstrom": 2.061, "formation_energy_ev_per_atom": -1.677, "static_dielectric_constant": 15.054, "refractive_index": 2.165, "bulk_modulus_gpa": 109.528, "shear_modulus_gpa": 40.776, "electronic_dielectric_constant": 4.36, "hse06_gap_between_levels_at_gamma_ev": 2.152, "failures": [], "structure_from_the_learned_potential": {"cubic_cell_side_angstrom": 10.84, "positions_angstrom": {"In": [[9.744, 6.598, 3.694], [5.879, 6.3, 9.702], [6.268, 3.825, 7.455], [4.524, 9.674, 3.402], [5.945, 0.845, 5.731], [2.657, 9.705, 5.848], [0.3, 7.753, 6.52], [4.265, 1.232, 9.354]], "O": [[9.834, 5.062, 7.699], [9.134, 10.015, 3.919], [6.217, 1.26, 0.651], [3.185, 10.405, 10.123], [0.572, 0.706, 9.541], [0.309, 2.843, 7.833], [2.99, 8.483, 4.084], [9.921, 2.194, 5.172], [8.185, 3.923, 0.471], [9.438, 0.595, 0.691], [5.042, 8.659, 1.611], [4.829, 5.493, 7.829], [10.783, 3.222, 10.813], [1.666, 0.971, 5.156], [6.731, 7.51, 7.527], [6.891, 4.573, 3.602], [9.589, 7.91, 8.062], [7.002, 5.31, 6.109], [9.625, 4.559, 3.97], [3.819, 5.598, 10.43], [3.61, 0.476, 2.382], [7.91, 9.579, 1.369], [1.788, 3.947, 5.66], [6.382, 2.097, 4.041], [6.492, 10.344, 3.679], [10.467, 6.0, 10.456], [1.669, 9.164, 7.74], [8.605, 2.156, 2.686], [0.262, 0.297, 2.749], [4.266, 8.333, 6.88], [0.655, 9.307, 5.236], [7.541, 5.196, 8.847], [4.269, 5.535, 4.831], [0.779, 6.559, 4.648], [10.617, 9.105, 10.751], [4.787, 2.883, 5.997], [9.848, 0.178, 6.86], [3.118, 2.443, 10.713], [7.639, 2.531, 6.351], [7.19, 9.945, 6.347], [1.862, 6.457, 7.135], [7.934, 7.444, 3.04], [2.946, 2.377, 8.131], [2.217, 6.166, 1.773], [7.48, 9.997, 9.074], [5.901, 6.032, 1.161], [2.222, 7.864, 10.076], [8.985, 7.461, 5.554], [0.996, 2.8, 2.675], [4.174, 0.022, 5.178], [7.674, 7.307, 10.554], [10.698, 7.963, 2.386], [4.995, 8.203, 9.459], [8.549, 2.615, 8.997], [5.516, 3.027, 9.219], [4.308, 3.661, 2.42], [5.2, 0.313, 7.781], [5.854, 7.923, 4.67], [1.728, 4.553, 9.274]], "Sn": [[10.295, 2.109, 1.622], [7.589, 8.877, 4.594], [9.362, 4.41, 9.723], [9.906, 9.72, 1.824], [6.851, 7.865, 1.429], [8.366, 6.369, 7.243], [9.442, 2.079, 7.278], [1.69, 6.008, 10.701], [8.203, 3.182, 4.368], [1.331, 9.764, 9.634], [1.404, 2.477, 9.537], [5.117, 3.776, 4.208], [10.605, 0.204, 4.886], [5.886, 9.299, 7.993], [5.356, 6.684, 6.127]], "Zn": [[7.169, 4.742, 1.767], [2.083, 1.171, 3.19], [7.735, 0.011, 10.713], [3.957, 8.882, 0.104], [8.787, 9.704, 7.718], [3.748, 4.178, 9.063], [1.657, 7.611, 3.093], [0.472, 3.634, 4.341], [2.416, 5.766, 5.284], [3.058, 7.593, 8.248], [7.026, 2.65, 10.395], [4.034, 5.401, 1.555], [0.944, 4.692, 7.37], [2.706, 2.304, 6.223], [9.491, 7.692, 10.089], [4.219, 1.965, 1.413], [7.035, 0.888, 2.453]]}}, "structure_relaxed_by_dft": {"cubic_cell_side_angstrom": 10.823, "positions_angstrom": {"In": [[9.732, 6.589, 3.693], [5.866, 6.279, 9.696], [6.258, 3.817, 7.449], [4.51, 9.669, 3.392], [5.937, 0.851, 5.739], [2.654, 9.693, 5.841], [0.313, 7.731, 6.52], [4.282, 1.241, 9.36]], "O": [[9.821, 5.038, 7.664], [9.116, 10.007, 3.903], [6.191, 1.252, 0.633], [3.187, 10.394, 10.09], [0.571, 0.704, 9.538], [0.313, 2.823, 7.817], [2.989, 8.471, 4.085], [9.898, 2.185, 5.171], [8.203, 3.919, 0.483], [9.391, 0.61, 0.691], [5.024, 8.644, 1.608], [4.815, 5.498, 7.811], [10.77, 3.217, 10.784], [1.657, 0.97, 5.138], [6.727, 7.499, 7.5], [6.874, 4.567, 3.611], [9.585, 7.883, 8.056], [6.996, 5.292, 6.093], [9.605, 4.556, 3.981], [3.815, 5.598, 10.411], [3.584, 0.461, 2.361], [7.896, 9.547, 1.354], [1.801, 3.934, 5.649], [6.364, 2.093, 4.041], [6.481, 10.326, 3.657], [10.455, 5.993, 10.429], [1.668, 9.149, 7.725], [8.576, 2.17, 2.684], [0.262, 0.305, 2.731], [4.267, 8.334, 6.856], [0.648, 9.285, 5.233], [7.534, 5.189, 8.832], [4.265, 5.53, 4.814], [0.776, 6.545, 4.65], [10.597, 9.104, 10.737], [4.778, 2.885, 6.002], [9.84, 0.164, 6.854], [3.105, 2.444, 10.71], [7.624, 2.515, 6.356], [7.18, 9.929, 6.331], [1.882, 6.446, 7.131], [7.929, 7.423, 3.029], [2.954, 2.36, 8.121], [2.207, 6.155, 1.779], [7.47, 9.973, 9.054], [5.886, 6.009, 1.167], [2.214, 7.859, 10.075], [8.966, 7.456, 5.545], [0.982, 2.816, 2.666], [4.161, 0.047, 5.169], [7.653, 7.282, 10.536], [10.68, 7.963, 2.392], [4.979, 8.18, 9.435], [8.532, 2.606, 8.987], [5.509, 3.043, 9.22], [4.293, 3.648, 2.423], [5.202, 0.323, 7.777], [5.847, 7.9, 4.634], [1.721, 4.548, 9.254]], "Sn": [[10.262, 2.124, 1.61], [7.578, 8.866, 4.58], [9.358, 4.403, 9.699], [9.882, 9.714, 1.817], [6.829, 7.843, 1.429], [8.357, 6.354, 7.225], [9.43, 2.058, 7.275], [1.69, 5.996, 10.686], [8.185, 3.179, 4.374], [1.33, 9.747, 9.615], [1.411, 2.471, 9.521], [5.103, 3.769, 4.206], [10.589, 0.198, 4.874], [5.877, 9.285, 7.977], [5.348, 6.678, 6.107]], "Zn": [[7.18, 4.74, 1.778], [2.068, 1.188, 3.168], [7.704, 0.004, 10.692], [3.933, 8.853, 0.104], [8.78, 9.665, 7.699], [3.736, 4.181, 9.028], [1.654, 7.609, 3.09], [0.469, 3.626, 4.349], [2.42, 5.757, 5.275], [3.085, 7.565, 8.249], [7.025, 2.656, 10.392], [4.026, 5.395, 1.564], [0.953, 4.675, 7.348], [2.717, 2.285, 6.208], [9.468, 7.686, 10.084], [4.208, 1.96, 1.414], [7.019, 0.899, 2.447]]}}, "run_times": ["r²SCAN response to a field in our DFT code, 4 runs (99 to 104 atoms): 26 to 31 s each on one H100."]}